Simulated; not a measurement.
{"formula": "Na3PtPu3S8", "space_group": "R-3m", "property": "effective masses", "method": {"name": "r²SCAN without spin–orbit coupling or phonons, as the bare bands' conductivity masses, averaged over each edge's carriers at 300 K", "program": "The DFT code and BoltzTraP2 26.3.1"}, "notes": ["A carrier's mass is the harmonic mean over directions.", "The distance to the next band is the least at one k-point, among the states within 0.1 eV of the edge.", "A density-of-states mass is that of one band with both spins which would hold as many carriers.", "The moments are held in their order, which a real crystal may have lost at 300 K. Another order, even of nearly the same energy, can halve or double a heavy mass.", "Values are capped at 50 mₑ. A heavier mass is only rough, and the interpolation's noise can make it far too light.", "In reality an actinide's 5f bands are much changed by spin–orbit coupling and by correlation, which are left out, so the figures for any edge that is made of them are only a rough guide.", "Coordinates of k are in the reciprocal axes of the conventional cell.", "The remaining notes are on the crystal's structure and ground state.", "A partly filled 5f shell has several states in r²SCAN, and a calculation can end in one that is up to 0.1 eV per atom above the lowest, with another gap and another ranking of the magnetic orders.", "r²SCAN puts the filled 5f levels of plutonium too high and the empty ones too low, so the real gap may be much wider than r²SCAN's.", "The ground state's two gaps alone don't show whether spin–orbit coupling has inverted the bands.", "r²SCAN can choose the wrong magnetic order, or give one to a crystal that really has none."], "caution": "Some of these results are doubtful; see the notes after them.", "values": {"electron_mass_mₑ": 0.67, "electron_masses_by_direction_mₑ": {"in the ab plane": 0.57, "along c": 1.0}, "electron_density_of_states_mass_mₑ": 0.88, "effective_density_of_conduction_states_at_300_K_per_cm3": 2.1e+19, "conduction_bottom_at": "zone-boundary point k = (0, 0.5, 1)", "distance_to_the_next_conduction_band_of_its_spin_eV": 0.8, "distance_to_the_conduction_bottom_of_the_other_spin_eV": 0.12, "hole_mass_mₑ": "over 50", "hole_masses_by_direction_mₑ": {"in the ab plane": 42, "along c": "over 50"}, "hole_density_of_states_mass_mₑ": 21, "effective_density_of_valence_states_at_300_K_per_cm3": 2.5e+21, "valence_top_at": "zone-boundary point k = (0.5, 0, 0.5)", "distance_to_the_next_valence_band_of_its_spin_eV": 0.0, "distance_to_the_valence_top_of_the_other_spin_eV": 1.47}, "structure": {"cell": {"a": 7.923, "c": 19.965}, "sites": [["Na", "9d", 0.5, 0, 0.5], ["Pt", "3a", 0, 0, 0], ["Pu", "9e", 0.5, 0, 0], ["S", "6c", 0, 0, 0.2554], ["S", "18h", 0.1474, 0.8526, 0.0701]], "relaxed_in": "r²SCAN", "starting_structure": "a calculated one from the Alexandria database"}, "ground_state": {"method": "r²SCAN", "program": "dft", "energy_above_hull_meV_per_atom": 64, "magnetic_order": "ferromagnetic", "kind_of_order_is_decided_in_this_method": false}, "notes_on_the_results": {"notes": ["Holes, whose edge lies at the zone-boundary point k = (0.5, 0, 0.5): 41.9 mₑ in the ab plane and 1800 along c, with a harmonic mean of 62. Their density-of-states mass, that of one band with both spins which would hold as many carriers as all their valleys do, is 21.4 mₑ. At the edge's own wavevector, the next band of its spin lies 0.14 eV lower. Among the states within 0.1 eV of the edge, that vertical distance falls to zero. The other spin's edge lies about 1.47 eV lower.", "HSE06 puts the valence top at zone-boundary point k = (0, 0, 1.5), so the holes' masses may differ from these.", "The gap of these bands, 0.24 eV, is well under HSE06's, 1.55, so their edges may be other states than the real ones, or have other shapes.", "The remaining notes are on the crystal's structure and ground state.", "The ground state's moments on plutonium are the spins alone, without the orbital moments that spin–orbit coupling brings. The real moments on plutonium, and their order, may be quite different, or they may vanish.", "The magnetic order is undecided, since the lowest states are too close to rank with confidence.", "The gap depends on the order: in r²SCAN and on the same k-points, another state, with opposed spins and no net moment, has a gap that is 0.06 eV wider."], "on_the_method": {"known_error": "We have no test on magnets or on bands as narrow as its holes', whose masses depend strongly on the functional, and whose real carriers often hop as small polarons."}}, "run_times": {"this_property": ["r²SCAN single point with band energies, 5 runs (15 atoms, 128 k-points, spin-polarised): from 35 s (bands at 112 k-points) to 1.8 min (bands at 167 k-points) on 16 vCPUs (Intel Xeon), summing to 6.2 min.", "BoltzTraP2, band interpolation and Boltzmann transport (15 atoms, 10 bands, 267 irreducible k-points): 6 s on 4 vCPUs (Intel Xeon).", "Together these used 99 vCPU-minutes."]}}